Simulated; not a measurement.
{"formula": "Sr2VWO6", "space_group": "C2/m", "property": "dielectric response", "method": {"name": "r²SCAN+U (U = 1 eV on V and 3 eV on W) finite displacements for the vibrations and the Born charges, by forces and Berry phases, and HSE06 perturbation theory for the electronic permittivity, at 0 K, in its magnetic order and averaged over that order's domains", "program": "dft", "known_error": "In our tests of this method on magnetic insulators in which HSE06 gave a value, most of them with a U, the electronic permittivity was typically 5% from the measured one (12 crystals, whose mean errors reached 10%), and the static one typically 7% (15, many measured at room temperature, whose mean errors reached 21%), but no tested crystal had a moment on a 4d or 5d metal."}, "notes": ["The indices and the reflectance, at normal incidence, hold well below the gap and above the vibrations, and the polarisability is by Clausius and Mossotti's relation. A single permittivity is a mean over directions, and the single index and the reflectance follow from the mean electronic permittivity. The principal indices are listed lowest first, and the birefringence is their spread.", "Tensors have x along a and y in the plane of a and b, and a Born tensor is that of the atom at its site's listed position, with a row for each direction of the field. An element's sites are numbered in the structure's order.", "The listed frequencies are harmonic, at Γ and transverse, with each degenerate set given once. Stability away from Γ wasn't calculated.", "The values leave out spin–orbit coupling.", "The remaining notes are on the crystal's structure and ground state.", "The crystal's structure is within 0.1 Å of space group I4/m.", "The gap in r²SCAN+U may be too narrow, but a U on Mo or W can also open a gap in a crystal that is really a metal.", "The magnetic orders were compared without spin–orbit coupling, which is strong on W, and can change which is lowest.", "r²SCAN+U can choose the wrong magnetic order, or give one to a crystal that really has none.", "With a U, an order of the d orbitals can distort a crystal far more than it really does."], "caution": "Some of these results are doubtful; see the notes after them.", "values": {"static_permittivity": 23.7, "electronic_permittivity": 7.71, "ionic_permittivity": 16.0, "refractive_index": 2.78, "principal_refractive_indices": [2.268, 2.52, 3.411], "birefringence": 1.143, "reflectance_below_the_gap": 0.221, "electronic_polarisability_Å3_per_formula_unit": 20.3, "static_permittivity_tensor": [[20.0, 0, -0.9], [0, 20.9, 0], [-0.9, 0, 30.2]], "electronic_permittivity_tensor": [[5.14, 0, -0.04], [0, 6.35, 0], [-0.04, 0, 11.6]], "born_charges_e": [{"site": "Sr", "mean": 2.58, "tensor": [[2.61, 0, -0.03], [0, 2.61, 0], [0.08, 0, 2.52]]}, {"site": "V", "mean": 4.64, "tensor": [[2.33, 0, -0.33], [0, 4.63, 0], [-0.45, 0, 6.96]]}, {"site": "W", "mean": 6.37, "tensor": [[7.8, 0, -0.55], [0, 6.48, 0], [0.03, 0, 4.83]]}, {"site": "O1", "mean": -2.68, "tensor": [[-1.65, 0, 0.03], [0, -4.73, 0], [0.14, 0, -1.67]]}, {"site": "O2", "mean": -2.79, "tensor": [[-1.64, 0, -0.04], [0, -1.71, 0], [-0.1, 0, -5.03]]}, {"site": "O3", "mean": -2.61, "tensor": [[-4.38, 0, 0.49], [0, -1.72, 0], [0.09, 0, -1.72]]}], "infrared_active_frequencies_cm-1": [127, 132, 149, 271, 290, 297, 299, 305, 321, 336, 343, 357, 581, 586, 629], "permittivity_that_each_adds": [2.31, 2.29, 1.39, 0.2, 0.29, 1.09, 0.59, 0.28, 0.06, 2.46, 2.08, 0.66, 0.72, 0.92, 0.65], "other_optical_frequencies_cm-1": [27, 43, 134, 137, 139, 144, 400, 411, 414, 630, 651, 778], "highest_polar_longitudinal_frequency_cm-1": 775}, "structure": {"cell": {"a": 7.858, "b": 7.977, "c": 5.552, "beta": 134.95}, "sites": [["Sr", "4g", 0, 0.2488, 0], ["V", "2c", 0, 0, 0.5], ["W", "2d", 0, 0.5, 0.5], ["O", "4h", 0, 0.2497, 0.5], ["O", "4i", 0.2186, 0, 0.998], ["O", "4i", 0.2885, 0, 0.5591]], "relaxed_in": "r²SCAN+U (U = 1 eV on V and 3 eV on W)", "starting_structure": "a calculated one from the Alexandria database"}, "ground_state": {"method": "r²SCAN+U", "program": "dft", "energy_above_hull_meV_per_atom": 0, "magnetic_order": "antiferromagnetic"}, "notes_on_the_results": {"notes": ["Those differ slightly, which adds to the error of any difference between the runs, and can by itself fail a check.", "Perturbation theory here doesn't take r²SCAN with spin, so the electronic permittivity is HSE06's, on the same structure. The field's k-mesh was a little too coarse. So HSE06's response is corrected by half of the change that PBEsol+U shows from that mesh to a converged one, since HSE06's electronic permittivity changed by about that share in our tests. Uncorrected, the mean electronic permittivity is 7.67.", "Of the 16.0 that the ions add to the mean permittivity, 2.46 comes from the vibration at 336 cm⁻¹ (kinetic energy 66% V and 34% O), 2.31 from that at 127 cm⁻¹ (65% Sr, 19% W and 13% O) and 2.29 from that at 132 cm⁻¹ (65% Sr, 19% W and 13% O). The polar vibrations' mean frequency, weighted by what each adds and taken over inverse squares, is 196 cm⁻¹.", "The lowest optical vibration's kinetic energy is 95% O, and the highest one's 100% O.", "The lowest vibration at Γ, at 27 cm⁻¹, is too near zero to tell whether the crystal would distort.", "Where the gap without exact exchange is narrow or closed, as it is here, HSE06's electronic permittivity can be far off.", "Whether it has a gap depends on its magnetic state, since it is a metal in at least one other that was tried.", "The structure's symmetry forbids piezoelectricity.", "For comparison, the crystal was relaxed again and calculated wholly in PBEsol, with a U of 2.4 eV on V and 6.2 eV on W. Its volume there is 1.1% smaller. Its gap on the k-mesh is then 1.14 eV. That gives a mean electronic permittivity of 6.74 and a static one of 23.0, with the lowest vibration at 19i cm⁻¹. That relaxation, and any run in PBEsol with phonons or Berry phases, count in this record's times, but not in its values.", "The remaining notes are on the crystal's structure and ground state.", "The crystal's relaxation began in space group P2_1/c with 20 atoms in the primitive cell, and ended within 0.03 Å of the higher symmetry of space group C2/m.", "The lowest calculated mixture of competing phases rests on the fitted energy of W, with which that metal's compounds are usually off by 0.1 eV for each of its atoms, and seldom by over 0.3. Alloys and other metal-rich compounds of W are left out in r²SCAN+U, and one of them might lower the mixture."]}, "run_times": {"this_property": ["r²SCAN+U finite-difference Γ-point phonons with their ground state (20 atoms, 96 k-points, spin-polarised): 9.3 min on 16 vCPUs (AMD EPYC).", "r²SCAN+U single point with Berry-phase polarisation, 31 runs (20 atoms, 245 k-points, spin-polarised): 23 s to 1.9 min each on 16 vCPUs, summing to 38 min.", "HSE06 single point (20 atoms, 36 k-points, spin-polarised): 47 min on 16 vCPUs (AMD EPYC).", "HSE06 DFPT permittivity and Born charges with their ground state (20 atoms, 36 k-points, spin-polarised): 85 min on 32 vCPUs (AMD EPYC).", "PBEsol+U single point, 5 runs (spin-polarised): from 10 s (40 atoms, 16 k-points) to 47 s (40 atoms, 90 k-points) on 16 vCPUs (AMD EPYC), summing to 1.8 min.", "PBEsol+U search for the lowest filling of the orbitals (40 atoms, 8 k-points, spin-polarised, light settings): 16 min on 4 vCPUs (AMD EPYC).", "PBEsol+U single point with band energies, 4 runs (20 atoms, 150 k-points, spin-polarised): from 22 s (bands at 59 k-points) to 42 s (bands at 144 k-points) on 16 vCPUs (AMD EPYC), summing to 2.1 min.", "PBEsol+U DFPT permittivity and Born charges with their ground state (20 atoms, 36 k-points, spin-polarised): 2.3 min on 16 vCPUs (AMD EPYC).", "PBEsol+U DFPT permittivity and Born charges with their ground state (20 atoms, 96 k-points, further k-points of its own for the field's response, spin-polarised): 5.2 min on 16 vCPUs (AMD EPYC).", "PBEsol+U relaxation, 2 runs (40 atoms, spin-polarised): 40 s (16 k-points, 10 steps) and 48 s (90 k-points, 2 steps) on 16 vCPUs (AMD EPYC).", "PBEsol+U DFPT Γ-point phonons, permittivity and Born charges with their ground state (20 atoms, 96 k-points, further k-points of its own for the field's response, spin-polarised): 4.8 min on 16 vCPUs (AMD EPYC).", "Together these used 76 vCPU-hours."]}}